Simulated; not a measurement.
{"formula": "C4H8N3O3P", "space_group": "P2_1", "property": "relaxed structure and formation energy", "method": {"name": "r²SCAN+rVV10", "program": "dft", "known_error": "On molecular and organic crystals with hydrogen in our tests, none with a Hubbard U, it put 14 formation energies 0.1 eV per atom below their measured enthalpies, and made volumes 5% too small, on average. Its competing phases and elements may have used any of our builds. Put on one zero, their energies agreed within 0.13 meV per atom in nine of ten, but about one magnetic run in fifty ended in another state."}, "notes": ["The hull is built from a list of measured and predicted phases of these elements, in the same method. Most of those were relaxed by a learned potential and then loosely by DFT, which in a few left the potential's cell as it was.", "The formation energy leaves out zero-point energy, which matters with so much hydrogen, and in our tests those of compounds rich in N–H bonds lay 0.06 to 0.19 eV per atom below their measured enthalpies.", "The cohesive energy is relative to free atoms, and not to free molecules.", "An organic compound can lie far above the hull and still keep, since its bonds change only over high barriers.", "The groups are judged by their atoms' distances, and leave out bonds to metals.", "A label such as C1 counts that element's sites, in the structure's order.", "The formation energy is relative to graphite, H₂ molecules, black P (measured enthalpies usually start from red P or else from white P, which lies higher), O₂ molecules and N₂ molecules.", "Our list of phases has no other structure of this formula, so none was compared.", "In a crystal of molecules, the gap in r²SCAN+rVV10 was typically 35 to 45% narrower than by G₀W₀ in our tests."], "values": {"formation_energy_eV_per_atom": -0.582, "energy_above_hull_meV_per_atom": 176, "cohesive_energy_eV_per_atom": 4.58, "band_gap_eV": 2.67, "gap_is_direct": true, "least_direct_gap_eV": 2.67, "density_g_per_cm3": 1.69, "volume_Å3_per_atom": 9.17, "magnetic_order": "none", "covalent_groups_of_non_metals_per_formula_unit": {"C4H6N3": 1, "H2PO3": 1}, "dimensions_of_bonding": 0, "is_polar": true, "nearest_neighbours_Å": {"H–O": 1.01, "H–N": 1.02, "C–H": 1.08, "C–N": 1.32, "H–P": 1.4, "P–O": 1.51}, "neighbours": {"C1": "3 N (1 at 1.32, 1 at 1.35 and 1 at 1.36 Å)", "C2": "1 H at 1.08 Å and 2 C at 1.37 and 1.40 Å (C–C–C 116°)", "C3 and C4": "1 H at 1.09 Å, 1 N at 1.32 to 1.34 Å and 1 C at 1.37 to 1.40 Å (N–C–C 120 to 124°)", "H1, H5 and H7": "1 C at 1.08 to 1.09 Å", "H2 and H4": "1 N at 1.02 to 1.03 Å, facing 1 O at 1.78 to 1.84 Å (N–H···O 174 to 176°)", "H3": "1 P at 1.40 Å", "H6": "1 N at 1.06 Å, facing 1 O at 1.58 Å (N–H···O 178°)", "H8": "1 O at 1.01 Å, facing 1 O at 1.55 Å (O–H···O 173°)", "P": "1 H at 1.40 Å and 3 O (2 at 1.51 and 1 at 1.58 Å)", "O1 and O2": "1 P at 1.51 Å", "O3": "1 H at 1.01 Å and 1 P at 1.58 Å", "N1": "2 H at 1.02 and 1.03 Å (120° apart) and 1 C at 1.32 Å", "N2": "2 C at 1.32 and 1.35 Å (117° apart)", "N3": "1 H at 1.06 Å and 2 C at 1.34 and 1.36 Å (C–N–C 121°)"}, "lowest_mixture_of_other_formulas": [{"formula": "(NH4)4P2O7", "space_group": "C2/c", "share_of_atoms": 0.509, "formation_energy_eV_per_atom": -1.087, "structure_is_from": "the Materials Project"}, {"formula": "NH4PO2N2H4", "space_group": "P2_1/c", "share_of_atoms": 0.246, "formation_energy_eV_per_atom": -0.828, "structure_is_from": "the Materials Project"}, {"formula": "C", "share_of_atoms": 0.21}, {"formula": "N2", "space_group": "P4_2/mnm", "share_of_atoms": 0.035, "formation_energy_eV_per_atom": -0.047, "structure_is_from": "the Materials Project"}], "energy_above_that_mixture_meV_per_atom": 176}, "measured": ["Measured at an unlisted temperature: a = 4.536 Å, b = 17.426 Å, c = 4.752 Å and β = 95.35° (Zhang et al., Chemistry of Materials, 2022; COD 4004064). The relaxed volume is 6.8% smaller. In the measured cell, the relaxed fractional coordinates put the farthest atom 0.55 Å from its measured place.", "Measured: volume 9.84 Å³/atom (273 K, diffraction)."], "structure": {"cell": {"a": 4.38, "b": 16.748, "c": 4.761, "beta": 94.09}, "sites": [["C", "2a", 0.0502, 0, 0.4023], ["C", "2a", 0.0267, 0.1381, 0.7048], ["C", "2a", 0.1668, 0.622, 0.5348], ["C", "2a", 0.2333, 0.0796, 0.7868], ["H", "2a", 0.0122, 0.1931, 0.821], ["H", "2a", 0.0822, 0.4248, 0.9134], ["H", "2a", 0.0336, 0.297, 0.35], ["H", "2a", 0.23, 0.8903, 0.3123], ["H", "2a", 0.3342, 0.6662, 0.6104], ["H", "2a", 0.4035, 0.967, 0.7004], ["H", "2a", 0.3985, 0.0834, 0.9673], ["H", "2a", 0.538, 0.7773, 0.1038], ["P", "2a", 0.3394, 0.3182, 0.3189], ["O", "2a", 0.3474, 0.4024, 0.2044], ["O", "2a", 0.4766, 0.8037, 0.4057], ["O", "2a", 0.5534, 0.7565, 0.9055], ["N", "2a", 0.075, 0.9341, 0.254], ["N", "2a", 0.16, 0.5552, 0.683], ["N", "2a", 0.2423, 0.0119, 0.6367]], "relaxed_in": "r²SCAN+rVV10", "before_relaxation": {"source": "a measured one from the Crystallography Open Database", "space_group": "P2_1", "cell": {"a": 4.536, "b": 17.426, "c": 4.752, "beta": 95.35}, "sites": [["C", "2a", 0.0316, 0, 0.4074], ["C", "2a", 0.0694, 0.1364, 0.6881], ["C", "2a", 0.135, 0.6223, 0.5412], ["C", "2a", 0.2516, 0.0772, 0.7742], ["H", "2a", 0.0814, 0.1837, 0.7785], ["H", "2a", 0.1003, 0.429, 0.8764], ["H", "2a", 0.139, 0.2954, 0.304], ["H", "2a", 0.1449, 0.899, 0.3239], ["H", "2a", 0.2642, 0.6616, 0.601], ["H", "2a", 0.3451, 0.9726, 0.6921], ["H", "2a", 0.3908, 0.0832, 0.9291], ["H", "2a", 0.4759, 0.7835, 0.0797], ["P", "2a", 0.4098, 0.319, 0.2943], ["O", "2a", 0.4063, 0.3999, 0.1837], ["O", "2a", 0.4066, 0.8054, 0.4328], ["O", "2a", 0.4886, 0.7611, 0.9296], ["N", "2a", 0.0246, 0.9354, 0.2693], ["N", "2a", 0.1588, 0.5568, 0.6803], ["N", "2a", 0.2305, 0.0099, 0.6353]]}}, "notes_on_the_results": {"notes": ["DFT reaches this structure both by itself and after a learned potential has taken the relaxation's first steps. No distortion of lower symmetry was looked for, except any that an order of spins or orbitals brings, so the crystal may be unstable against one.", "Its volume ends 7% smaller than in the measured structure from which it began. The calculation leaves out thermal and zero-point expansion.", "The strongest bonds, judged by their lengths, form separate C₄H₆N₃ and H₂PO₃ groups, and the shortest contact between those is H–O at 1.55 Å. That joins two of one kind of part, and not parts of different kinds. Between atoms other than H it is O–O at 2.55 Å.", "No moments survive from a start with parallel spins.", "The band gap is direct, at the zone-boundary point k = (0, 0, 0.5). Here k is in the reciprocal axes of the conventional cell."]}, "run_times": {"relaxation_and_ground_state": ["The learned potential PET-MAD, first guess at the structure, which DFT may not use (38 atoms): 26 s on 4 vCPUs (AMD EPYC).", "r²SCAN+rVV10 single point, 2 runs (38 atoms, 24 k-points, spin-polarised): 10 to 12 s each on 16 vCPUs (AMD EPYC).", "r²SCAN+rVV10 relaxation, 4 runs (38 atoms): from 9 s (16 k-points, 4 steps) to 27 s (24 k-points, 14 steps) on 16 vCPUs (AMD EPYC), summing to 79 s.", "r²SCAN+rVV10 single point with band energies, 2 runs (38 atoms, 30 k-points): 18 s (bands at 5 k-points) and 44 s (bands at 75 k-points) on 16 vCPUs (Intel Xeon).", "Together these used 45 vCPU-minutes."]}}